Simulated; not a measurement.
{"material": "amorphous SiO₂/largely crystalline HfO₂ with an oxide layer of 75% Ti and 25% Ce", "family": "dipole layers between amorphous silica and largely crystalline hafnia", "design": {"dopant": "Ti", "codopant": "Ce", "share": 25}, "added_cations_1e14_per_cm2": {"Ce": 1.81, "Ti": 5.44}, "method": "Learned potentials made this structure. NEP89 quenched the two films, and PET-MAD relaxed them, and then, with every mass set to 25 u, melted the middle of the stack at 5000 K, held it at 3200 K for 4.5 ps, cooled it to 1400 K in 9 ps and then to 100 K, and relaxed it. r²SCAN at 500 eV (PAW, Γ point, dipole correction) then relaxed it for up to 12 steps, towards 0.12 eV/Å. Atoms tagged 0 stayed where the potentials put them, and those tagged 2 moved as one body. The undoped stacks' and crystalline oxides' values were calculated beforehand in the DFT code, with the same PAW files. A threshold shift is the vacuum step of a blank, which is the same stack with a layer of HfO₂, less this stack's.", "check_against_measurements": "This method missed its check: for six elements, differences between mean shifts were 0.32 V off, where 0.25 was allowed and predicting no change gives 0.44. That supports a large change's direction, and not its size. The other quantities are unchecked. No measured shift was compared for Ce. Measured with Ti alone, in other stacks: about +0.25 V for 1 nm of its oxide (Maeng et al., Applied Physics Letters 96, 082905, 2010).", "limits": "There is no silicon channel, gate metal or fixed charge, and the layer was put at the interface by hand. The potentials have no explicit long-range electrostatics. PET-MAD's energies favour large dipoles more than r²SCAN's do, so it probably exaggerates differences between layers. The slab's free faces can set its gap. The melt's height is fixed by an assumed volume for each oxide, which the added thickness mostly repeats.", "note": "This is one small glass. Its step scatters from glass to glass by 0.6 to 1.2 V, depending on the layer, so only the mean of many is a prediction. A state's shares are as the DFT code divides it among the atoms, and another division would give other shares.", "zero_of_the_shifts": "The blank only adds HfO₂ to HfO₂, which should shift nothing, yet its vacuum step lies 0.26 ± 0.05 V from that of the stack with no layer, for an unknown cause. So the zero of these shifts is unsure by about that much, and those from the blank were mostly more negative than the measured ones.", "threshold_shift_of_all_cells_V": {"mean": -0.278, "standard_error": 0.061, "cells": 122, "mean_from_the_stack_with_no_layer": -0.015}, "r2SCAN": {"vacuum_step_hafnia_less_silica_eV": -1.784, "slab_gap_eV": 2.023, "highest_filled_state_shares": {"O": 0.89, "Si": 0.01, "Hf": 0.01, "Ti": 0.02, "Ce": 0.07}, "lowest_empty_state_shares": {"O": 0.03, "Si": 0.0, "Hf": 0.0, "Ti": 0.0, "Ce": 0.97}, "threshold_shift_V": 0.088, "largest_force_left_eV_per_angstrom": 0.1, "dopants": {"Ce": {"effective_coordination_number": 4.74, "oxygen_bond_angstrom": 2.204, "share_of_its_oxygens_on_Si": 0.0, "share_of_its_oxygens_on_Hf": 0.56}, "Ti": {"effective_coordination_number": 4.25, "oxygen_bond_angstrom": 1.853, "share_of_its_oxygens_on_Si": 0.38, "share_of_its_oxygens_on_Hf": 0.46}}, "Si_O_Si_bridges": 43, "oxygens_on_one_Si": 10, "O_O_bonds": 0}, "structure_from_the_learned_potentials": {"cell_angstrom": [10.5, 10.5, 29.0], "elements": "O O O O O Si Si O O O O O O O Si O O Si O O O Si Si Si Si O O Si O O O Si O Si O O O O O O O Si O O O Si O Si O O Si Si O O Si O Si O O Si Si O O O Si O Si O O Si O Si O O O O Hf Hf O Hf Hf O O O O O O O O Hf O O Hf Hf O Hf O Hf Hf O O O Hf O Hf Hf O Hf O Hf O O O O Hf O Hf Hf O Hf O Hf O Hf O O O O O O O O O O O O O O O Hf Hf Hf O O O O O O O Ti O Ti O O O Ti O O Ti O O Ti O Ce Ti Ce O O", "tags": "000100001100000111100001011101001111100100100110101111101101001110011110211212212211111222212122211111211222112122121222111211122212112221212112111111111111111111111111", "positions_angstrom": [[8.595, 2.858, 5.171], [7.49, 2.323, 7.482], [4.572, 2.184, 7.766], [7.168, 6.111, 16.334], [8.938, 7.068, 8.423], [7.246, 3.088, 6.073], [4.482, 1.883, 6.177], [7.182, 4.684, 6.355], [10.471, 5.043, 12.063], [5.12, 0.353, 9.328], [0.291, 10.341, 7.836], [3.583, 8.041, 5.72], [9.866, 8.601, 6.13], [5.073, 6.066, 6.284], [10.054, 2.414, 5.774], [2.314, 6.435, 11.73], [5.179, 2.139, 12.5], [5.02, 1.995, 9.294], [3.823, 2.415, 10.296], [5.875, 2.416, 5.493], [7.478, 7.368, 6.321], [3.532, 6.531, 6.324], [8.811, 2.454, 8.404], [10.02, 5.223, 13.64], [6.568, 6.095, 6.858], [8.791, 3.624, 9.468], [4.694, 8.31, 9.765], [3.786, 2.678, 11.892], [2.935, 6.519, 7.844], [3.48, 4.993, 9.839], [10.207, 0.818, 5.436], [3.209, 9.513, 6.307], [3.642, 4.246, 12.32], [10.156, 9.118, 11.736], [5.012, 6.37, 11.464], [2.441, 0.944, 18.02], [8.945, 1.124, 9.295], [2.65, 5.409, 5.51], [6.499, 6.269, 8.479], [6.247, 3.001, 9.74], [4.184, 0.282, 5.932], [2.167, 3.931, 6.051], [1.0, 5.747, 9.643], [8.343, 9.506, 7.948], [10.048, 2.59, 7.384], [7.678, 6.671, 9.507], [2.527, 1.819, 12.42], [9.527, 10.202, 8.846], [7.645, 5.418, 10.551], [0.786, 3.398, 5.347], [3.632, 5.562, 11.351], [5.573, 7.871, 11.065], [9.993, 9.494, 10.184], [7.696, 9.189, 14.752], [0.773, 6.188, 11.221], [2.064, 4.099, 7.685], [3.961, 9.671, 9.32], [5.322, 8.792, 12.35], [1.741, 9.798, 5.712], [7.51, 3.802, 10.445], [8.673, 8.107, 7.154], [3.147, 9.31, 7.909], [10.389, 7.507, 11.593], [5.94, 6.944, 14.222], [8.336, 10.472, 13.971], [3.262, 2.797, 5.646], [2.335, 5.307, 8.756], [7.126, 7.849, 10.492], [7.225, 1.105, 13.576], [6.645, 2.53, 13.071], [8.956, 9.75, 12.625], [0.245, 10.005, 6.246], [3.997, 2.702, 23.762], [5.177, 2.631, 20.049], [4.432, 5.079, 15.642], [1.555, 2.701, 23.822], [9.008, 0.911, 19.671], [2.705, 4.451, 23.397], [9.205, 7.95, 21.808], [1.194, 9.697, 18.409], [0.116, 6.2, 22.298], [9.246, 9.706, 23.758], [9.642, 3.769, 14.285], [2.589, 5.976, 19.744], [3.468, 10.055, 13.72], [5.122, 9.739, 20.132], [2.614, 2.678, 19.975], [9.245, 2.705, 23.761], [6.804, 2.703, 23.815], [2.704, 0.95, 23.396], [6.484, 0.953, 21.997], [5.11, 6.194, 20.074], [7.951, 4.452, 23.389], [3.928, 4.32, 19.557], [1.555, 9.699, 23.821], [0.118, 2.702, 22.292], [9.207, 0.959, 21.804], [1.177, 2.653, 18.46], [3.771, 0.985, 19.662], [10.423, 0.925, 18.255], [7.916, 6.018, 19.482], [3.126, 7.573, 14.542], [2.704, 7.949, 23.398], [7.923, 2.881, 19.547], [1.372, 7.553, 15.525], [5.366, 6.203, 22.288], [6.48, 4.453, 21.998], [7.951, 7.952, 23.39], [10.335, 9.681, 20.12], [6.567, 2.554, 18.121], [3.957, 0.953, 21.81], [7.622, 8.108, 18.08], [6.804, 6.203, 23.814], [3.997, 9.705, 23.768], [8.994, 7.972, 19.659], [3.956, 7.957, 21.811], [3.734, 7.905, 19.708], [7.954, 0.953, 23.388], [1.233, 0.952, 22.006], [0.12, 9.7, 22.291], [10.351, 6.297, 20.21], [9.22, 4.469, 19.764], [2.838, 3.869, 17.82], [5.367, 2.702, 22.289], [7.815, 9.679, 20.042], [0.212, 4.564, 18.456], [10.365, 2.657, 20.166], [1.231, 4.453, 22.011], [1.557, 6.2, 23.829], [4.0, 6.203, 23.765], [2.317, 7.923, 18.326], [6.805, 9.703, 23.816], [10.428, 7.91, 18.259], [5.111, 0.928, 17.986], [9.202, 4.458, 21.806], [3.953, 4.457, 21.808], [9.246, 6.202, 23.769], [7.633, 0.761, 18.135], [1.232, 7.947, 22.009], [6.414, 9.69, 18.548], [5.366, 9.704, 22.292], [6.364, 6.381, 18.253], [3.317, 2.31, 15.32], [6.482, 7.954, 21.999], [2.927, 10.069, 10.505], [6.492, 3.715, 14.164], [9.836, 7.793, 15.583], [0.861, 5.821, 14.368], [7.965, 2.984, 16.678], [9.44, 2.563, 15.641], [9.354, 0.863, 14.906], [4.68, 8.431, 14.131], [2.618, 9.765, 19.903], [7.613, 3.138, 11.904], [5.014, 9.413, 15.645], [8.194, 7.438, 15.133], [5.61, 4.426, 18.174], [1.616, 6.072, 16.813], [6.042, 5.319, 14.987], [8.707, 6.196, 13.857], [0.96, 9.729, 12.47], [1.143, 6.381, 18.622], [0.605, 2.848, 16.416], [2.461, 4.212, 15.658], [2.556, 10.5, 12.235], [3.469, 0.349, 15.917], [5.095, 7.992, 18.2], [1.661, 9.464, 16.335]]}, "structure_after_r2SCAN": {"cell_angstrom": [10.5, 10.5, 29.0], "elements": "O O O O O Si Si O O O O O O O Si O O Si O O O Si Si Si Si O O Si O O O Si O Si O O O O O O O Si O O O Si O Si O O Si Si O O Si O Si O O Si Si O O O Si O Si O O Si O Si O O O O Hf Hf O Hf Hf O O O O O O O O Hf O O Hf Hf O Hf O Hf Hf O O O Hf O Hf Hf O Hf O Hf O O O O Hf O Hf Hf O Hf O Hf O Hf O O O O O O O O O O O O O O O Hf Hf Hf O O O O O O O Ti O Ti O O O Ti O O Ti O O Ti O Ce Ti Ce O O", "tags": "000100001100000111100001011101001111100100100110101111101101001110011110211212212211111222212122211111211222112122121222111211122212112221212112111111111111111111111111", "positions_angstrom": [[8.595, 2.858, 5.171], [7.49, 2.323, 7.482], [4.572, 2.184, 7.766], [7.614, 5.886, 16.18], [8.938, 7.068, 8.423], [7.246, 3.088, 6.073], [4.482, 1.883, 6.177], [7.182, 4.684, 6.355], [10.64, 4.906, 12.006], [5.157, 0.321, 9.29], [0.291, 10.341, 7.836], [3.583, 8.041, 5.72], [9.866, 8.601, 6.13], [5.073, 6.066, 6.284], [10.054, 2.414, 5.774], [2.385, 6.368, 11.704], [5.346, 2.05, 12.474], [5.054, 1.963, 9.278], [3.878, 2.349, 10.32], [5.875, 2.416, 5.493], [7.478, 7.368, 6.321], [3.532, 6.531, 6.324], [8.811, 2.454, 8.404], [10.308, 4.994, 13.611], [6.568, 6.095, 6.858], [8.818, 3.638, 9.446], [4.754, 8.277, 9.701], [3.929, 2.591, 11.915], [2.935, 6.519, 7.844], [3.488, 4.936, 9.821], [10.207, 0.818, 5.436], [3.209, 9.513, 6.307], [3.788, 4.179, 12.312], [10.221, 9.028, 11.682], [5.056, 6.346, 11.423], [3.156, 0.571, 17.898], [8.95, 1.124, 9.304], [2.65, 5.409, 5.51], [6.499, 6.269, 8.479], [6.278, 2.967, 9.745], [4.184, 0.282, 5.932], [2.167, 3.931, 6.051], [1.01, 5.748, 9.61], [8.343, 9.506, 7.948], [10.048, 2.59, 7.384], [7.709, 6.618, 9.49], [2.686, 1.743, 12.512], [9.527, 10.202, 8.846], [7.643, 5.374, 10.558], [0.786, 3.398, 5.347], [3.699, 5.494, 11.326], [5.644, 7.825, 10.979], [10.034, 9.448, 10.15], [7.985, 9.054, 14.852], [0.849, 6.122, 11.196], [2.064, 4.099, 7.685], [4.001, 9.642, 9.295], [5.476, 8.75, 12.271], [1.741, 9.798, 5.712], [7.551, 3.753, 10.445], [8.673, 8.107, 7.154], [3.147, 9.31, 7.909], [10.459, 7.423, 11.568], [6.295, 6.794, 14.065], [8.525, 10.301, 13.947], [3.262, 2.797, 5.646], [2.335, 5.307, 8.756], [7.198, 7.815, 10.459], [7.39, 0.932, 13.592], [6.836, 2.358, 13.045], [8.98, 9.548, 12.568], [0.245, 10.005, 6.246], [4.792, 2.299, 23.618], [5.951, 2.241, 19.911], [4.854, 4.998, 15.586], [2.351, 2.298, 23.679], [9.75, 0.531, 19.542], [3.5, 4.048, 23.253], [10.0, 7.548, 21.664], [1.92, 9.318, 18.314], [0.912, 5.797, 22.154], [10.041, 9.303, 23.615], [10.031, 3.504, 14.209], [3.366, 5.589, 19.602], [3.573, 9.847, 13.66], [5.902, 9.35, 20.001], [3.378, 2.294, 19.818], [10.04, 2.302, 23.617], [7.599, 2.3, 23.672], [3.499, 0.548, 23.252], [7.28, 0.55, 21.854], [5.879, 5.816, 19.944], [8.746, 4.05, 23.246], [4.641, 3.936, 19.397], [2.35, 9.296, 23.677], [0.913, 2.3, 22.148], [10.003, 0.556, 21.661], [1.9, 2.277, 18.314], [4.532, 0.593, 19.523], [11.146, 0.541, 18.132], [8.685, 5.618, 19.322], [3.39, 7.259, 14.315], [3.499, 7.547, 23.254], [8.676, 2.478, 19.469], [1.738, 7.282, 15.439], [6.161, 5.8, 22.144], [7.276, 4.05, 21.855], [8.747, 7.549, 23.246], [11.1, 9.262, 19.982], [7.267, 2.171, 18.072], [4.752, 0.55, 21.667], [8.355, 7.712, 17.939], [7.6, 5.8, 23.67], [4.793, 9.302, 23.624], [9.749, 7.568, 19.503], [4.751, 7.554, 21.667], [4.489, 7.529, 19.575], [8.749, 0.55, 23.244], [2.028, 0.549, 21.863], [0.915, 9.298, 22.148], [11.132, 5.907, 20.059], [9.966, 4.066, 19.625], [3.493, 3.545, 17.676], [6.162, 2.3, 22.145], [8.588, 9.277, 19.888], [0.926, 4.17, 18.294], [11.141, 2.272, 20.025], [2.026, 4.051, 21.867], [2.352, 5.797, 23.685], [4.795, 5.8, 23.621], [3.031, 7.541, 18.236], [7.6, 9.301, 23.672], [11.144, 7.504, 18.063], [5.842, 0.55, 17.865], [9.997, 4.056, 21.662], [4.748, 4.054, 21.664], [10.041, 5.799, 23.626], [8.364, 0.402, 18.026], [2.028, 7.544, 21.866], [7.169, 9.313, 18.409], [6.161, 9.301, 22.149], [7.073, 5.998, 18.164], [3.977, 2.154, 15.155], [7.277, 7.551, 21.855], [3.004, 10.011, 10.524], [6.782, 3.496, 14.184], [10.232, 7.656, 15.404], [1.15, 5.567, 14.326], [8.67, 2.719, 16.669], [10.01, 2.269, 15.539], [9.689, 0.646, 14.733], [4.931, 8.144, 13.972], [3.396, 9.386, 19.771], [7.75, 3.002, 11.856], [5.304, 9.114, 15.465], [8.569, 7.283, 15.074], [6.303, 4.045, 18.033], [2.199, 5.775, 16.648], [6.433, 5.178, 14.868], [8.988, 5.944, 13.852], [0.994, 9.685, 12.437], [1.889, 5.994, 18.492], [1.255, 2.448, 16.24], [2.964, 3.952, 15.501], [2.62, 10.415, 12.246], [3.911, 0.146, 15.733], [5.827, 7.623, 18.065], [2.194, 9.135, 16.256]]}, "run_times": ["melt and quench of 2 cells with the learned potential PET-MAD, 64 runs (168 atoms): 2,931 to 5,860 s each on 4 vCPUs (AMD EPYC).", "r²SCAN relaxation, 128 runs (168 atoms): 215 to 11,271 s each on 16 vCPUs (AMD EPYC, Intel Xeon).", "HSE06 single point, 4 runs (168 atoms): 455 to 694 s each on 16 vCPUs (AMD EPYC)."]}